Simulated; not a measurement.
{"material": "amorphous Si₈₇Ca₁₃ oxynitride with 66% N", "nominal_atomic_percent": {"Ca": 5.4, "N": 38.57, "O": 19.87, "Si": 36.16}, "how_its_cells_were_made": "The learned potential PET-MAD-S 1.6 cooled 6 melts of about 100 atoms (starting temperature 3200 to 4100 K) at 70 to 90 K/ps, with its pressure corrected to DFT's, to 45% of their starting temperature, and then to 300 K in a few ps. VASP, in r²SCAN+rVV10 without spin, then relaxed each glass's atoms and volume at 0 K. Springs kept the hot anions from pairing. So fast a quench leaves more disorder than a real glass has, and the composition may really crystallise or unmix.", "cell": "Number 1 of 6. One cell's values scatter about the glass's.", "atoms_in_the_cell": {"Ca": 5, "N": 38, "O": 20, "Si": 36}, "structure": {"method": "A learned potential's quench, last relaxed in r²SCAN+rVV10 by our DFT code.", "cubic_cell_side_angstrom": 10.738, "positions_angstrom": {"Ca": [[6.61, 9.36, 9.38], [3.46, 8.07, 4.42], [4.56, 5.67, 7.87], [3.04, 3.42, 3.92], [9.63, 3.75, 0.02]], "N": [[7.43, 1.79, 7.0], [4.61, 10.15, 6.03], [10.3, 7.69, 0.2], [8.65, 5.91, 0.85], [6.78, 0.19, 4.59], [2.87, 2.51, 8.58], [8.73, 4.2, 6.52], [0.84, 1.37, 4.3], [0.49, 1.23, 10.05], [8.92, 10.04, 2.85], [2.97, 6.93, 6.47], [0.8, 0.06, 1.87], [10.58, 4.3, 4.26], [4.05, 10.58, 8.81], [6.71, 5.87, 5.62], [8.83, 6.78, 7.18], [3.77, 7.86, 8.86], [2.99, 1.26, 6.28], [0.61, 2.8, 6.67], [0.49, 5.52, 6.64], [7.52, 9.54, 6.87], [1.99, 9.39, 10.5], [2.94, 1.39, 0.09], [2.0, 9.55, 7.26], [2.97, 4.17, 6.18], [0.59, 5.46, 1.85], [10.41, 9.64, 9.03], [2.94, 10.29, 3.8], [8.48, 8.17, 4.77], [7.13, 6.08, 3.21], [4.28, 7.26, 2.29], [8.21, 0.52, 8.96], [9.34, 2.18, 4.92], [10.22, 7.2, 3.11], [10.05, 0.33, 6.82], [0.98, 7.39, 8.57], [6.8, 3.22, 4.56], [1.28, 3.89, 10.5]], "O": [[9.14, 0.15, 0.48], [9.71, 2.07, 2.23], [6.86, 1.28, 2.45], [7.94, 7.76, 9.45], [8.0, 3.11, 9.61], [4.61, 1.7, 4.11], [9.78, 5.69, 9.2], [1.31, 3.09, 2.48], [5.94, 8.28, 4.88], [3.2, 4.66, 1.75], [6.11, 9.47, 2.44], [0.39, 9.43, 4.16], [5.78, 5.17, 1.18], [5.62, 1.9, 9.28], [6.63, 5.18, 8.16], [10.34, 8.59, 6.54], [6.61, 7.59, 0.93], [1.88, 5.99, 4.31], [4.75, 9.27, 0.28], [4.84, 4.85, 3.62]], "Si": [[2.1, 5.61, 5.99], [10.65, 1.51, 5.76], [4.48, 5.61, 2.13], [8.04, 2.84, 5.77], [10.62, 2.68, 3.52], [7.25, 10.48, 2.98], [10.17, 6.65, 1.5], [6.38, 4.86, 4.26], [0.43, 5.75, 3.54], [7.08, 6.14, 1.5], [7.69, 5.49, 7.04], [10.45, 6.42, 7.85], [0.29, 9.76, 7.43], [3.58, 9.19, 9.83], [1.77, 2.43, 9.92], [3.39, 10.57, 7.22], [5.3, 8.36, 1.55], [1.63, 4.25, 1.33], [3.75, 0.49, 4.9], [6.25, 1.71, 3.93], [9.85, 0.44, 1.89], [8.35, 0.34, 7.25], [1.34, 10.65, 3.53], [7.23, 2.03, 8.8], [2.36, 2.76, 6.93], [9.75, 0.32, 9.73], [0.63, 8.48, 9.88], [4.02, 1.46, 9.42], [1.63, 0.26, 0.36], [8.98, 6.83, 10.12], [8.75, 8.28, 6.45], [10.39, 4.14, 6.02], [9.72, 8.73, 3.72], [2.46, 7.87, 7.76], [7.13, 7.17, 4.54], [6.22, 9.73, 5.66]]}}, "density": {"method": "The volume that VASP's r²SCAN+rVV10 gave after the learned potential's quench.", "known_error": "It was 4% from the measured density (root mean square) in 45 oxide glasses and dense films.", "g_per_cm3": 2.77}, "thermal_conductivity": {"method": "Calculated by the harmonic theory of Allen and Feldman, in r²SCAN+rVV10 without spin, by our plane-wave PAW DFT code. That relaxed the cell's atoms again at its volume, to 0.003 eV/Å, and found its force constants by perturbation theory, at 500 eV and Γ. They were interpolated to 4×4×4 wavevectors, with the long-ranged forces of the Born charges. A mode's diffusivity sums its couplings to the others by the heat flux, and we gave that sum's delta function a Gaussian's standard deviation of 1.7 meV, which is four spacings of the lower half of the modes. The modes have Bose–Einstein statistics, and the structure is frozen at every temperature. Anharmonicity, the long free paths of sound waves, any electrons' heat and a film's interfaces are left out.", "known_error": "It usually reads low, and it failed its check on films. For about 55 bulk oxide glasses at room temperature, it gave a median 0.8 of the measured value, and 0.65 to 1.1 for eight in ten. About a quarter of those were measured as diffusivities, which we multiplied by our own heat capacities. For 19 oxide and nitride films the median was 0.8 too, but that range was 0.5 to 1.6, and it predicted the changes between one laboratory's films no better than assuming none. In–Zn and In–Ga–Zn oxides read 0.45 to 0.75, and no oxide of Hf or Zr could be checked. Other temperatures are nearly unchecked, and the cold values can be much lower still, as Si₃N₄'s was at 100 K.", "at_300_k_w_per_m_k": 1.07, "along_x_y_and_z_at_300_k_w_per_m_k": [1.12, 1.07, 1.01], "by_temperature_w_per_m_k": {"100 K": 0.416, "150 K": 0.65, "200 K": 0.83, "250 K": 0.965, "300 K": 1.07, "400 K": 1.21, "500 K": 1.3, "600 K": 1.35}}, "dielectric_response": {"method": "Perturbation theory in r²SCAN+rVV10 by our DFT code, on a shifted 2×2×2 mesh, with the ions' part from the harmonic modes at Γ. One soft mode can dominate that part in a cell.", "known_error": "These weren't themselves checked against measurements. In 356 oxide cells both constants were a median 2% above those of a method in VASP, whose static constant erred by about 25% against measured oxides. That one was 1.6 to 1.8 times too high for five of nine films with much La or Zr, and only 0.4 to 0.6 of the four highest measured constants, those of Nb₂O₅, SrTa₂O₆, LaLuO₃ and a bismuth borate.", "electronic_dielectric_constant": 3.3, "static_dielectric_constant": 7.7, "mean_born_charges_e": {"Ca": 2.45, "N": -2.26, "O": -1.94, "Si": 3.13}}, "run_times": ["r²SCAN+rVV10 relaxation, perturbation theory with a field and Allen–Feldman sums in our DFT code (99 atoms): 360 s on 16 vCPUs (AMD EPYC)."]}